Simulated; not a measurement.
{"formula": "CsK2CeCl8", "space_group": "P2/m", "property": "relaxed structure and formation energy", "method": {"name": "r²SCAN+rVV10", "program": "dft", "known_error": "On compounds with a large volume per atom in our tests, it missed measured formation enthalpies by 0.06 eV per atom and volumes by 1.7% on average. Its competing phases and elements may have used any of our builds. Put on one zero, their energies agreed within 0.13 meV per atom in nine of ten, but about one magnetic run in fifty ended in another state."}, "notes": ["The hull is built from a list of measured and predicted phases of these elements, in the same method. Most of those were relaxed by a learned potential and then loosely by DFT, which in a few left the potential's cell as it was.", "The states at the Fermi level are averaged over about 0.1 eV.", "A label such as Cl1 counts that element's sites, in the structure's order.", "The formation energy is relative to bcc Cs, bcc K, fcc Ce and Cl₂ molecules.", "Our list of phases has no other structure of this formula, so none was compared.", "r²SCAN leaves the 4f electron of trivalent Ce at the Fermi level, which can make an insulator a metal. A partly filled 4f shell has several states in r²SCAN, and a calculation can end in one that is up to 0.1 eV per atom above the lowest."], "caution": "Some of these results are doubtful; see the notes after them.", "values": {"formation_energy_eV_per_atom": -2.156, "energy_above_hull_meV_per_atom": 39, "cohesive_energy_eV_per_atom": 3.61, "band_gap_eV": 0.0, "states_at_fermi_level_per_eV_per_atom": 0.09, "unenhanced_sommerfeld_coefficient_mJ_per_K2_per_mol_of_atoms": 0.22, "density_g_per_cm3": 2.98, "volume_Å3_per_atom": 29.43, "magnetic_order": "none", "dimensions_of_bonding": 3, "is_polar": false, "nearest_neighbours_Å": {"Ce–Cl": 2.61, "Cl–Cl": 2.74, "K–Cl": 3.05, "Cs–Cl": 3.55}, "neighbours": {"Cs": "12 Cl at 3.55 to 3.82 Å [distorted CsCl₁₂ icosahedron]", "K": "10 Cl at 3.05 to 3.60 Å", "Ce": "6 Cl (4 at 2.61 and 2 at 2.63 Å) [CeCl₆ octahedron, angles 85 to 95°]", "Cl1": "1 Ce at 2.63 Å, 2 Cs at 3.55 and 3.56 Å and 2 K at 3.60 Å", "Cl2": "1 Cl at 2.74 Å, 2 K at 3.05 and 3.08 Å and 2 Cs at 3.82 Å", "Cl3": "1 Ce at 2.61 Å, 3 K (1 at 3.29, 1 at 3.30 and 1 at 3.34 Å) and 1 Cs at 3.80 Å"}, "lowest_mixture_of_other_formulas": [{"formula": "Cs2CeCl6", "space_group": "P-3m1", "share_of_atoms": 0.375, "formation_energy_eV_per_atom": -2.432, "structure_is_from": "the Materials Project"}, {"formula": "K2CeCl6", "space_group": "P2_1/c", "share_of_atoms": 0.25, "formation_energy_eV_per_atom": -2.339, "structure_is_from": "Alexandria"}, {"formula": "K5CeCl9", "space_group": "Cmc2_1", "share_of_atoms": 0.208, "formation_energy_eV_per_atom": -2.328, "structure_is_by_analogy": true}, {"formula": "KCl3", "space_group": "Pnma", "share_of_atoms": 0.167, "formation_energy_eV_per_atom": -1.281, "structure_is_from": "our own calculations"}], "energy_above_that_mixture_meV_per_atom": 39}, "structure": {"cell": {"a": 5.599, "b": 7.128, "c": 9.273, "beta": 107.38}, "sites": [["Cs", "1a", 0, 0, 0], ["K", "2n", 0.3402, 0.5, 0.6934], ["Ce", "1g", 0.5, 0, 0.5], ["Cl", "2m", 0.3782, 0, 0.7524], ["Cl", "2n", 0.2452, 0.5, 0.0009], ["Cl", "4o", 0.1868, 0.2651, 0.3721]], "relaxed_in": "r²SCAN+rVV10", "before_relaxation": {"source": "a calculated one from the Alexandria database", "space_group": "P-1", "cell": {"a": 5.668, "b": 7.403, "c": 9.727, "alpha": 90.06, "beta": 106.63, "gamma": 90.33}, "sites": [["Cs", "1a", 0, 0, 0], ["K", "2i", 0.3455, 0.4902, 0.6998], ["Ce", "1f", 0.5, 0, 0.5], ["Cl", "2i", 0.1877, 0.244, 0.3624], ["Cl", "2i", 0.2044, 0.7235, 0.4009], ["Cl", "2i", 0.2458, 0.5002, 0.0003], ["Cl", "2i", 0.3819, 0.032, 0.7434]]}}, "notes_on_the_results": {"notes": ["DFT reaches this structure both by itself and after a learned potential has taken the relaxation's first steps. No distortion of lower symmetry was looked for, except any that an order of spins or orbitals brings, so the crystal may be unstable against one.", "The crystal's relaxation began in space group P-1 with 12 atoms in the primitive cell, and ended within 0.03 Å of the higher symmetry of space group P2/m.", "Weak moments appear on a coarse mesh of k-points, but not on the finest.", "In our runs, under 1% of the halogen-rich crystals that began from a measured structure were metals without moments. So the real crystal may distort, split its valences or take moments, and have a gap, though HSE06 seldom opened one in such a metal's own structure."]}, "run_times": {"relaxation_and_ground_state": ["The learned potential PET-MAD, first guess at the structure, which DFT may not use (12 atoms): 10 s on 4 vCPUs (AMD EPYC).", "r²SCAN+rVV10 single point, 5 runs (12 atoms): from 10 s (60 k-points, light settings) to 22 s (60 k-points, spin-polarised, light settings) on 16 vCPUs (Intel Xeon), summing to 69 s.", "r²SCAN+rVV10 relaxation, 6 runs (12 atoms): from 14 s (48 k-points, spin-polarised, 5 steps) to 93 s (280 k-points, spin-polarised, 4 steps) on 16 vCPUs, summing to 4.6 min.", "r²SCAN+rVV10 single point with band energies (12 atoms, 144 k-points, bands at 334 k-points): 23 s on 16 vCPUs (Intel Xeon).", "Together these used 98 vCPU-minutes."]}}